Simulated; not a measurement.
{"molecule": "RhClBr2", "what": "The cross section and rate for the ionisation of dibromochlororhodium by electrons, with its polarisability, in the gas", "formula": "Br2ClRh", "about": "Each species is calculated as one molecule in vacuum, in its lowest form found. Molecules are chosen to fill series, and some have never been made.", "series": ["The ions of MClBr2, in the gas", "The ions of RhClX2, in the gas", "The ions of RhCl₃₋ₙBrₙ, in the gas", "The ions of RhClBrₙ, in the gas"], "method": {"structure": "The lowest form found of the neutral, a singlet, from starts that the learned potential OrbMol-v2 proposed. It was relaxed in ωB97X-D3(BJ), in PySCF.", "cross_section": "The binary-encounter-Bethe (BEB) model of Kim and Rudd (Phys. Rev. A 50, 3954), a formula with no fitted constant, on the binding and kinetic energies of Hartree–Fock orbitals from PySCF 2.15.1. Those are in def2-TZVP. The level with the largest share (54%) of the orbital that ωB97X-D3(BJ)'s ion lacks is moved to ωB97M-V's vertical ionisation energy, as is any that lies above that, and the others keep Hartree–Fock's energies, which are often too deep. The rates depend strongly on those levels, so they're rougher than the peak. It's the total over all the ions that a collision gives, but leaves out excitation followed by autoionisation. Orbitals of like energies are listed together. Atoms beyond Ne have that basis uncontracted, and SBKJC core potentials, after Huo and Kim (Chem. Phys. Lett. 319, 576). Ionisation from those cores is left out.", "on_G₀W₀'s_levels": "The same sum, on ωB97X-D3(BJ)'s orbitals in that basis, with their binding energies from PySCF's G₀W₀ (density-fitted, by analytic continuation), and with no level moved. Each estimates a band of the photoelectron spectrum, without spin–orbit coupling, though beyond about 20 eV a real band often breaks up into satellites. Levels that DFT puts deeper than 40 eV only keep DFT's energies, and are marked so. A level's make-up is Löwdin's, in the free atoms' orbitals.", "dipole_and_polarisability": "ωB97M-V without its VV10 term, in PySCF, with all electrons in x2c-TZVPPall and diffuse functions. The polarisability is the electronic part alone, from the dipole in small static fields."}, "checks_against_measurements": ["On 1 measured peak cross section of a transition metal's compound, BEB on Hartree–Fock's levels is off by 0.30 Å² (2.0%), but that is too few to judge. BEB on G₀W₀'s levels is off by 9.7%.", "The rates, and the cross sections away from the peak, aren't checked.", "On 23 measured first photoelectron bands of transition metals' compounds (mostly closed shells), G₀W₀ is off by a mean of 0.25 eV (2.6%) and at most 0.7 eV, which passes the limit of 5% that was set beforehand. Their deeper levels aren't checked.", "On 16 measured polarisabilities (of hydrides, halides, three metallocenes and OsO4), ωB97M-V is off by a mean of 0.31 Å³ (3.6%), which passes the limit of 6% that was set beforehand, as do its trends. It had no case like this one, so this counts as unchecked."], "doubts": ["Some of these results are doubtful; see the notes after them."], "vertical_ionisation_energy_eV": {"ωB97M-V": 9.81, "PBE0-D3(BJ)": 9.49, "r²SCAN-D4": 9.22, "B2GP-PLYP-D3(BJ)": 10.01, "CCSD(T)": 9.56}, "Hartree–Fock_orbitals_[binding_eV,kinetic_eV,electrons]": [[11.1, 27.1, 2, "moved to the ionisation energy"], [11.3, 21.2, 2], [11.3, 30.7, 2], [11.8, 28.4, 2], [12.5, 28.1, 4], [13.5, 21.3, 2], [14.0, 35.8, 2], [14.7, 35.8, 2], [16.2, 63.3, 2], [16.8, 64.5, 4], [28.1, 14.6, 4], [29.4, 15.8, 2], [68.1, 65.3, 6], [105.7, 43.4, 2]], "BEB_cross_section_Å²": {"10 eV": 0.0276, "12 eV": 0.507, "15 eV": 2.51, "20 eV": 6.2, "30 eV": 10.9, "50 eV": 14.5, "70 eV": 15.1, "100 eV": 14.5, "200 eV": 11.4, "500 eV": 6.65, "1000 eV": 4.02}, "its_peak": {"eV": 70, "Å²": 15.1}, "BEB_rate_coefficient_for_Maxwellian_electrons_m³_per_s": {"kT = 2 eV": {"value": 3.7e-16, "with_the_methods'_highest_and_lowest_ionisation_energies": [3.5e-16, 4.4e-16]}, "kT = 3 eV": {"value": 3.2e-15, "with_the_methods'_highest_and_lowest_ionisation_energies": [3.1e-15, 3.6e-15]}, "kT = 5 eV": {"value": 2.2e-14, "with_the_methods'_highest_and_lowest_ionisation_energies": [2.1e-14, 2.3e-14]}, "kT = 10 eV": {"value": 1.1e-13, "with_the_methods'_highest_and_lowest_ionisation_energies": [1.1e-13, 1.1e-13]}}, "on_G₀W₀'s_levels": {"G₀W₀_levels_[binding_eV,kinetic_eV,electrons,make-up]": [[9.8, 44.2, 4, "57% Br 4p, 32% Rh 4d"], [10.1, 48.6, 2, "42% Rh 4d, 36% Br 4p"], [10.7, 20.8, 2, "84% Br 4p"], [11.4, 27.2, 2, "47% Cl 3p, 41% Br 4p"], [11.5, 22.7, 2, "56% Br 4p, 38% Cl 3p"], [12.7, 22.9, 2, "65% Br 4p"], [13.1, 40.4, 2, "52% Br 4p, 42% Rh 4d"], [13.2, 44.1, 4, "51% Rh 4d, 26% Br 4p"], [13.5, 47.4, 2, "60% Rh 4d, 22% Cl 3p"], [13.8, 43.5, 2, "46% Rh 4d, 43% Cl 3p"], [24.2, 15.1, 4, "89% Br 4s"], [24.9, 15.6, 2, "83% Cl 3s"], [59.1, 65.4, 6, "99% Rh 4p", "DFT's"], [92.5, 43.9, 2, "99% Rh 4s", "DFT's"]], "BEB_cross_section_Å²": {"10 eV": 0.0342, "12 eV": 0.985, "15 eV": 3.66, "20 eV": 7.96, "30 eV": 13.2, "50 eV": 17.1, "70 eV": 17.6, "100 eV": 16.9, "200 eV": 13.2, "500 eV": 7.63, "1000 eV": 4.59}, "its_peak": {"eV": 68, "Å²": 17.6}, "BEB_rate_coefficient_for_Maxwellian_electrons_m³_per_s": {"kT = 2 eV": 5.6e-16, "kT = 3 eV": 4.6e-15, "kT = 5 eV": 2.8e-14, "kT = 10 eV": 1.4e-13}, "agreement": "Its first level, at 9.82 eV, is 1% below ωB97M-V's vertical ionisation energy without its spin–orbit shift. Its peak is 17% above that on Hartree–Fock's levels, and its rate at kT = 3 eV is 41% above theirs."}, "in_ωB97M-V": {"dipole_moment_D": 2.14, "mean_polarisability_Å³": 14.8}, "atoms_in_ωB97X-D3(BJ)_Å": "Rh 0.000 0.000 0.000; Cl -0.201 1.671 -1.350; Br -1.001 0.744 1.919; Br 2.200 0.093 0.624", "notes_on_the_results": {"doubts": ["The methods disagree on the spin of RhClBr2: the triplet is lower in PBE0-D3(BJ) and r²SCAN-D4, by up to 0.22 eV. The relaxed RhClBr2 is taken as the singlet in every method.", "The methods disagree on the spin of RhClBr2: the quintet is lower in r²SCAN-D4, by up to 0.05 eV. The relaxed RhClBr2 is taken as the singlet in every method.", "In the reference determinant of B2GP-PLYP-D3(BJ), RhClBr2⁺ at the neutral's structure is a mixture of spins (⟨S²⟩ is 1.22, against 0.75 for a pure doublet), which makes B2GP-PLYP-D3(BJ) less sure.", "In B2GP-PLYP-D3(BJ), RhClBr2⁺ at the neutral's structure slid away from the electronic state that it started in."]}, "run_times": ["ωB97X-D3(BJ) relaxations of a neutral species, with its vibrations, and its single points in four functionals and with spin–orbit coupling, and its ions at that structure, its Hartree–Fock orbitals and its dipole in small fields, in PySCF (4 atoms): 3,629 s on 4 vCPUs (AMD EPYC).", "a repeat of a neutral's Hartree–Fock orbitals, in PySCF (4 atoms): 15 s on 16 vCPUs (AMD EPYC).", "ωB97X-D3(BJ) single points of a neutral and its cation, with the neutral's Hartree–Fock orbitals and G0W0 levels, in PySCF (4 atoms): 143 s on 4 vCPUs (AMD EPYC)."]}